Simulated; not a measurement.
{"what": "Modifying a surface, as before an etch: OH replaced by Cl, on α-cristobalite SiO₂(101) with 4.9 single silanols per nm²", "coverage": "1 exchange in the cell, which is 0.6 per nm², or 1/4 for each (1×1) cell of the unreconstructed face", "series": "The coverage changes, through 1, 2, 4, 6 and 8 in the cell.", "method": "Plane-wave PAW DFT in our DFT code, with a smooth cutoff centred on 570 eV, a Γ-centred 2×2 mesh, a dipole correction, and Gaussian smearing of 0.02 eV, extrapolated to zero. Slabs and gases were relaxed in r²SCAN+rVV10. RPBE, rev-vdW-DF2 and HSE06 are single points on the r²SCAN+rVV10 structures and lattice, and of those only rev-vdW-DF2 has dispersion. The cell keeps the untreated lattice, so a modified layer can be strained. Energies have no zero-point, thermal or spin–orbit terms, and none is a barrier. Each slab's energy had a search for lower electronic states, spin-polarised ones included (a lighter one in HSE06). Each gas is the lowest of a few shapes, in each functional's own lowest spin, which needn't be the measured ground state.", "starting_surface": "H₁₆O₆₄Si₃₂, over 163.2 Å². The slab was cut from the bulk crystal, with two sheets of tetrahedra. Its lowest layers are held at the bulk's places, and their cut bonds are capped with H. Its top was annealed with the learned potential PET-MAD-S 1.6, and r²SCAN+rVV10 then chose among several forms.", "search": "Basin hopping with short anneals, on the learned potentials PET-MAD-XS and PET-MAD-S (1.6), which have no spin, tried 3,751 structures, with the added atoms on the surface, in its bonds and beneath it. The lowest structures with other added elements were also tried here, first on a learned potential. The surface's own atoms could move, but none was added or lost beyond the exchange, which fixes only the net composition. A structure didn't count if a molecule had come off (but for a hydride that hydrogen bonds hold), if two like added atoms had bonded, if one lay among the held atoms, or if it stood over 6 Å above the starting top. DFT calculated 8 of them and relaxed 8, with PET-MAD-S choosing the optimiser's steps. The lowest in this cell needn't be the real surface's form, nor one that it can reach.", "known_errors": "This surface's values haven't been checked against measurements. On elemental metals, r²SCAN+rVV10 overbound 14 measured adatoms by a mean 12% of their bonds (0.41 eV), and RPBE erred by 5%. Against nine measured enthalpies of reactions among main-group gases, the bare electronic energies were off by a mean 2% (0.16 eV) in r²SCAN+rVV10, 8% in RPBE, 5% in rev-vdW-DF2 and 2% in HSE06. Against four of tungsten's fluorides, which also lack spin–orbit coupling, r²SCAN+rVV10 overbound by a mean 7% (0.9 eV). Removal energies haven't been checked against measurements, and aren't etch rates. They can jump by several eV between coverages, with how well the hole heals. Of about 1,600 whose remaining atoms another calculation also reached, a fifth were over 10% lower with the rest in its lowest known form. RPBE's removal energies can be far below the others'. In one test each on Si, TiN and HfO₂, relaxing the slabs in RPBE at its own volume raised them by 1, 5 and 19% (up to 0.65 eV), which closed under a fifth of that difference. A second search, twice as hard and from another seed, ended over 0.05 eV a cell above or below the first in 3 of 78 plain overlayers, and in 33 of 76 rebuilt layers. Those 33 differed by a median 3% of the mean reaction energy (0.04 eV), and four by over 10%. On the same structures and one k-point, VASP differed from our DFT code by a mean 0.7% in both 173 reaction energies (0.01 eV) and 100 removal energies (0.03 eV).", "lowest_structure_in_r²SCAN+rVV10": "The added atoms lie on the surface, and break none of its back bonds.", "reaction_energies_eV (negative is downhill)": [{"reaction": "OH(surface) + HCl(g) → Cl(surface) + H₂O(g)", "mean_from_the_starting_surface": {"r²SCAN+rVV10": 0.17, "RPBE": 0.12, "rev-vdW-DF2": 0.16, "HSE06": 0.16}, "methods_on_its_sign": "they agree"}, {"reaction": "OH(surface) + 1/2 Cl₂(g) → Cl(surface) + 1/2 O₂(g) + 1/2 H₂(g)", "mean_from_the_starting_surface": {"r²SCAN+rVV10": 1.69, "RPBE": 1.58, "rev-vdW-DF2": 1.73, "HSE06": 1.8}, "methods_on_its_sign": "they agree"}], "the_modified_layer": {"about": "All in r²SCAN+rVV10, as means over each group. For the surface's own atoms, two numbers are the values before and after the modification. Bonds are judged by distance. A back bond joins two of the starting surface's atoms, other than H and terminal groups, and counts as broken once it's 25% longer or another atom has gone into it. ICOHP (more negative for a stronger covalent bond, and not a bond energy) and the bond order ICOBI come from our DFT code's own, still provisional projection, and compare only between bonds of the same elements. Bader's charges are left out where their basins are in doubt. Löwdin's depend on the projection, and show only trends.", "added_atoms": [{"atoms": "1 Cl, bonded to 1 Si", "height_over_those_Å": 1.91, "Bader_charge_e": -0.79, "Löwdin_charge_e": -0.26, "Cl–Si": {"length_Å": 2.044, "ICOHP_eV": -7.87, "ICOBI": 0.86}}], "lowest_and_highest_added_atom_over_the_starting_top_Å": [-0.06, -0.06], "mean_distance_to_the_nearest_like_added_atom_Å": {"Cl": 12.86}, "the_surface's_atoms": [{"atoms": "1 Si, bonded to 1 Cl of the added atoms", "rise_Å": -0.03, "Bader_charge_e": [3.35, 3.3], "change_of_Löwdin_charge_e": -0.16, "back_bonds_an_atom": {"before": 3.0, "kept": 3.0}, "kept_back_bonds": {"to": "O", "length_Å": [1.617, 1.608], "ICOHP_eV": [-9.0, -8.97], "ICOBI": [0.753, 0.771]}}], "broken_back_bonds_in_the_cell": 0}, "levels_eV": {"about": "The edges are the highest filled and lowest empty levels on the mesh, from the vacuum over the top face. The whole slab's are often states of its untreated back. They are a thin slab's, which may be surface states, and aren't the bulk's ionisation energy or electron affinity.", "edges": {"r²SCAN+rVV10": {"before": {"whole_slab": [-8.3, -1.58]}, "after": {"whole_slab": [-8.26, -1.6]}}, "HSE06": {"before": {"whole_slab": [-9.16, -1.4]}, "after": {"whole_slab": [-9.16, -1.42]}}}, "rise_of_the_vacuum_level_over_the_held_atoms'_potential": {"r²SCAN+rVV10": 0.08, "RPBE": 0.08, "rev-vdW-DF2": 0.07, "HSE06": 0.08}}, "other_structures": {"others_that_r²SCAN+rVV10_relaxed_to_within_0.01_to_0.2_eV_a_cell": 5}, "structure": {"about": "Relaxed in r²SCAN+rVV10, in Cartesian Å, and without its 52 deepest atoms.", "cell": [[12.857, 0.0, 0.0], [-2.052, 12.692, 0.0], [0.0, 0.0, 28.0]], "added": ["Cl 4.98 8.12 10.27"], "others": ["H 5.28 10.99 10.59", "H 3.37 1.14 10.35", "H 8.44 7.48 10.30", "H -0.41 4.26 10.30", "O 8.71 8.40 10.25", "O 4.69 11.65 10.22", "H 9.74 5.02 10.20", "H 2.39 11.23 10.19", "H 0.69 1.77 10.17", "O 2.98 2.00 10.17", "O -0.73 5.16 10.16", "O 1.50 11.29 9.83", "O 8.85 4.99 9.83", "O -0.20 1.83 9.81", "O 8.38 0.60 8.85", "O 0.90 6.87 8.84", "O 10.06 10.12 8.83", "O 4.63 3.68 8.83", "Si 8.82 9.09 8.79", "Si 5.06 12.30 8.78", "Si -0.39 5.89 8.75", "Si 3.34 2.71 8.75", "O 7.48 9.93 8.43", "O 5.78 0.44 8.39", "O 11.17 6.76 8.38", "O 2.04 3.59 8.38", "Si 1.28 10.61 8.37", "Si 8.68 4.30 8.36", "Si 12.44 1.13 8.36", "Si 4.89 7.40 8.35", "O 5.77 6.05 8.28", "O 2.08 9.21 8.26", "O 9.54 2.94 8.25", "O -1.62 12.45 8.25", "O 10.89 0.75 8.11", "O -0.27 10.27 8.11", "O 7.15 3.89 8.10", "O 3.38 7.00 7.98", "Si 5.67 4.49 7.88", "Si 9.42 1.37 7.88", "Si -1.75 10.89 7.88", "Si 1.91 7.66 7.86", "O 5.30 11.14 7.67", "O 8.99 7.97 7.62", "O 3.56 1.57 7.61", "O -0.15 4.77 7.60", "O 5.49 8.52 7.36", "Si 6.30 9.92 7.32", "Si 10.00 6.76 7.27", "Si 4.61 0.39 7.27", "Si 0.88 3.58 7.26", "O 1.82 11.64 7.24", "O 9.20 5.35 7.23", "O 0.10 2.16 7.21", "O 8.92 1.15 6.35", "O 10.61 10.67 6.35", "O 5.18 4.31 6.35", "O 1.40 7.49 6.34"]}, "run_times": ["r²SCAN+rVV10 relaxation of the starting surface in our DFT code, with other functionals' single points (112 atoms): 327 s on 16 vCPUs (AMD EPYC).", "r²SCAN+rVV10 relaxations of a gas in our DFT code, with other functionals' single points, 5 runs (2 to 3 atoms): 29 to 800 s each on 8 vCPUs (AMD EPYC).", "r²SCAN+rVV10 relaxations with the treatment undone, in our DFT code (112 atoms): 583 s on 16 vCPUs (AMD EPYC).", "HSE06 single points in our DFT code, from r²SCAN+rVV10's states (112 atoms): 36 s on one H100.", "basin hopping on the learned potentials PET-MAD-XS and PET-MAD-S (1.6), 2 runs (111 atoms): 1,105 to 1,132 s each on 16 vCPUs (AMD EPYC, Intel Xeon).", "r²SCAN+rVV10 relaxations of a coverage's candidates in our DFT code, with other functionals' single points (111 atoms): 1,243 s on 16 vCPUs (AMD EPYC).", "relaxations with a learned potential, and not DFT (111 atoms): 1 s on one shared H100.", "a look for atoms to remove, on the learned potential PET-MAD-S (1.6): 1 s on 16 vCPUs (AMD EPYC).", "HSE06 single points in our DFT code, from r²SCAN+rVV10's states (111 atoms): 38 s on one H200."]}